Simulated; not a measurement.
{"formula": "CaLa9Y2", "space_group": "P4/mmm", "property": "Bader charges", "method": {"name": "r²SCAN, with Bader's analysis of the density", "program": "our DFT code", "known_error": "In our tests on over 100 crystals, our DFT code's and VASP's mean charges of an element differed by 0.01 e in the median, and by about 0.3 e at most, in perchlorates, where our DFT code's match a calculation with all the electrons."}, "notes": ["Sites are numbered by element in the order of the structure's list, and are given only where an element's atoms differ by 0.05 e or more.", "A Bader charge is not an oxidation state: in a salt it's usually smaller, and in an alloy it also counts how the atoms share the space.", "Our own script averages the atoms' charges, and gives any maximum of the density on a bond between two like atoms of a non-metal or metalloid to those atoms.", "The remaining notes are on the crystal's structure and ground state.", "r²SCAN can give a metal moments that are too large, or that the real one lacks, and can choose the wrong order."], "caution": "Some of these results are doubtful; see the notes after them.", "structure": {"cell": {"a": 5.338, "c": 16.207}, "sites": [["Ca", "1a", 0, 0, 0], ["La", "1c", 0.5, 0.5, 0], ["La", "2e", 0, 0.5, 0.5], ["La", "2h", 0.5, 0.5, 0.3362], ["La", "4i", 0, 0.5, 0.1739], ["Y", "2g", 0, 0, 0.3352]], "relaxed_in": "r²SCAN", "starting_structure": "a calculated one from the Alexandria database"}, "values": {"mean_charges_e": null}, "ground_state": {"method": "r²SCAN", "program": "our DFT code", "energy_above_hull_meV_per_atom": 0, "magnetic_order": "antiferromagnetic"}, "notes_on_the_results": {"notes": ["A run for this analysis departs from the ground state's: the energy differs by over 25 meV per atom and a moment differs by 0.73 μB. So one of the two isn't converged, or they are in different states. For that reason its figures, which follow, don't count as the crystal's values.", "Bader charges, in e, as each element's mean: Ca +1.01, La −0.14 and Y +0.11.", "Where an element's atoms differ, their charges by site are: La1 −0.35, La2 −0.02, La3 +0.00 and La4 −0.21.", "The atoms' regions have mean volumes, in Å³, of: Ca 20.1, La 41.4 and Y 34.5."]}, "run_times": {"this_property": ["Our DFT code, r²SCAN single point with Bader charges, 2 runs (24 atoms, 100 k-points, spin-polarised): 1.9 to 3.2 min each on 16 vCPUs (AMD EPYC)."]}}